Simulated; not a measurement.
{"formula": "Na2BaHgF8", "space_group": "P2/m", "property": "relaxed structure and formation energy", "method": {"name": "r²SCAN", "program": "dft", "known_error": "On oxides and halides in our tests, it missed measured formation enthalpies by 0.07 eV per atom and volumes by 1% on average. Its competing phases and elements may have used any of our builds. Put on one zero, their energies agreed within 0.13 meV per atom in nine of ten, but about one magnetic run in fifty ended in another state."}, "notes": ["A learned potential took the relaxation's first steps, and DFT finished it. No distortion of lower symmetry was looked for, except any that an order of spins or orbitals brings, so the crystal may be unstable against one.", "The values with spin–orbit coupling rest on a further run, with no atom moved and the spins started along c. All the others leave it out.", "The hull is built from a list of measured and predicted phases of these elements, in the same method. Most of those were relaxed by a learned potential and then loosely by DFT, which in a few left the potential's cell as it was.", "A label such as F1 counts that element's sites, in the structure's order.", "The formation energy is relative to bcc Na, bcc Ba, solid Hg and F₂ molecules.", "Our list of phases has no other structure of this formula, so none was compared.", "Its gap is called direct or indirect in the zone of the magnetic cell, which is twice as large as the crystal's primitive cell and folds its bands.", "r²SCAN can choose the wrong magnetic order, or give one to a crystal that really has none."], "caution": "Some of these results are doubtful; see the notes after them.", "structure": {"cell": {"a": 4.291, "b": 7.793, "c": 5.541, "beta": 94.64}, "sites": [["Na", "2i", 0, 0.2522, 0], ["Ba", "1g", 0.5, 0, 0.5], ["Hg", "1h", 0.5, 0.5, 0.5], ["F", "2m", 0.0186, 0, 0.7639], ["F", "2n", 0.089, 0.5, 0.2701], ["F", "4o", 0.4229, 0.2956, 0.7388]], "relaxed_in": "r²SCAN", "before_relaxation": {"source": "a calculated one from the Alexandria database", "space_group": "P2/m", "cell": {"a": 4.433, "b": 7.977, "c": 5.542, "beta": 93.48}, "sites": [["Na", "2i", 0, 0.2625, 0], ["Ba", "1g", 0.5, 0, 0.5], ["Hg", "1h", 0.5, 0.5, 0.5], ["F", "2m", 0.0054, 0, 0.7668], ["F", "2n", 0.1018, 0.5, 0.2661], ["F", "4o", 0.4143, 0.288, 0.7411]]}}, "values": {"formation_energy_eV_per_atom": -2.435, "energy_above_hull_meV_per_atom": 60, "cohesive_energy_eV_per_atom": 3.41, "band_gap_eV": 0.12, "gap_is_direct": false, "least_direct_gap_eV": 0.18, "density_g_per_cm3": 4.82, "volume_Å3_per_atom": 15.39, "magnetic_order": "antiferromagnetic", "kind_of_order_is_decided_in_this_method": true, "net_moment_μB_per_formula_unit": 0.0, "formation_energy_with_spin_orbit_eV_per_atom": -2.444, "band_gap_with_spin_orbit_eV": 0.13, "dimensions_of_bonding": 3, "is_polar": false, "nearest_neighbours_Å": {"Hg–F": 2.09, "Na–F": 2.37, "Ba–F": 2.56}, "neighbours": {"Na": "8 F (6 at 2.37 to 2.45 and 2 at 2.79 Å) [distorted NaF₈ cube]", "Ba": "8 F (2 at 2.56, 2 at 2.63 and 4 at 2.69 Å) [distorted BaF₈ cube]", "Hg": "6 F (2 at 2.09 and 4 at 2.11 Å) [HgF₆ octahedron, angles 78 to 102°]", "F1": "2 Na at 2.37 Å and 2 Ba at 2.56 and 2.63 Å", "F2": "1 Hg at 2.09 Å and 2 Na at 2.45 Å", "F3": "1 Hg at 2.11 Å, 2 Na at 2.43 and 2.79 Å and 1 Ba at 2.69 Å"}, "shortest_distances_of_other_pairs_Å": {"Na–Na": 3.86, "Na–Hg": 3.88, "Na–Ba": 3.9, "Ba–Hg": 3.9}, "lowest_mixture_of_other_formulas": [{"formula": "NaHgF4", "space_group": "I4/mcm", "share_of_atoms": 0.5, "formation_energy_eV_per_atom": -1.907, "structure_is_by_analogy": true}, {"formula": "BaF2", "space_group": "Fm-3m", "share_of_atoms": 0.25, "formation_energy_eV_per_atom": -4.183, "structure_is_from": "the Materials Project"}, {"formula": "NaF", "space_group": "Fm-3m", "share_of_atoms": 0.167, "formation_energy_eV_per_atom": -2.951, "structure_is_from": "the Materials Project"}, {"formula": "F2", "space_group": "C2/c", "share_of_atoms": 0.083, "formation_energy_eV_per_atom": -0.048, "structure_is_from": "the Materials Project"}], "energy_above_that_mixture_meV_per_atom": 60}, "notes_on_the_results": {"notes": ["Through its 8 F, Na shares edges with 4 Na, 4 Ba and 2 Hg, and corners with 2 Hg. Through its 8 F, Ba shares edges with 8 Na, 2 Ba and 2 Hg. Through its 6 F, Hg shares edges with 4 Na and 2 Ba, and corners with 4 Na.", "Spin–orbit coupling changes the gap by at most a third, and on average narrows the direct gaps by under a third of the least one, so the bands are taken not to be inverted by it.", "In r²SCAN, a gap as narrow as this crystal's is often half the real one, or less."]}, "run_times": {"relaxation_and_ground_state": ["The learned potential PET-MAD, first guess at the structure, which DFT may not use (12 atoms): 15 s on 4 vCPUs (AMD EPYC).", "r²SCAN single point, 2 runs (12 atoms): 14 s (144 k-points, light settings) and 49 s (48 k-points, spin-polarised) on 4 vCPUs (Intel Xeon).", "r²SCAN single point, 14 runs (spin-polarised): from 9 s (12 atoms, 168 k-points, light settings) to 63 s (24 atoms, 270 k-points) on 16 vCPUs (Intel Xeon), summing to 5.5 min.", "r²SCAN relaxation (12 atoms, 216 k-points, spin-polarised, 7 steps): 52 s on 16 vCPUs (Intel Xeon).", "r²SCAN single point with band energies, 3 runs (24 atoms, spin-polarised): from 19 s (36 k-points, bands at 13 k-points) to 57 s (270 k-points, bands at 27 k-points) on 16 vCPUs (Intel Xeon), summing to 2.1 min.", "r²SCAN+SOC single point with band energies, 2 runs (24 atoms, 36 k-points): 54 s (with a search for the band edges over many further k-points) and 70 s (bands at 13 k-points) on 16 vCPUs (Intel Xeon).", "Together these used 2.9 vCPU-hours."]}}